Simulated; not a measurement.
{"fragment": "SiI(CH3)2", "formula": "SiC2H6I", "face": "Mo(110)", "about": "Part of a network of reactions for the thermal atomic layer deposition of Mo on itself. The slab was cut from the crystal at rev-vdW-DF2's lattice (a = 3.149 Å), and is 6.7 Å thick, with its lowest 50% of atoms held. In rev-vdW-DF2's tests of this slab with Cl, CO and an adatom, a finer k-mesh than the energies' moved an energy of adsorption by up to 0.03 eV (1.5%), a wider cell (where the site was the same) by 0.02 eV (0.8%), and more held layers by 0.02 eV (0.9%), where the percentages are of those energies' mean size. ", "method": "Plane-wave PAW DFT. rev-vdW-DF2 made the structures and vibrations, from starts that learned potentials proposed, and r²SCAN+rVV10, optB88-vdW and RPBE are single points on those structures. optB88-vdW is close kin to rev-vdW-DF2, so their agreement shows little, and RPBE has no dispersion, so it binds large fragments too weakly. A star marks what is adsorbed. Each fragment is alone in its cell on a clean face, where a film that grows is crowded and rough. Energies are electronic, with no zero-point energy unless they say so. The slab is Mo64, with its lowest 32 atoms held, in a cell of 1.12 nm² by 25 Å, with a dipole correction. Its k-mesh is 2×2 shifted for structures and 3×3 for energies, which are extrapolated from a Gaussian smearing of 0.2 eV. Each energy had a search for lower electronic states. rev-vdW-DF2's also tested for a magnet, and the other methods have spin only where it found one. Free molecules and solids were relaxed in rev-vdW-DF2 too, in cells and meshes of their own, and each method has one cutoff for them and the slab. Atoms count as bonded within 1.22 times the sum of their covalent radii plus 0.1 Å, and hollows of different stacking aren't told apart. Wavenumbers are with the slab held still, so by the reduced mass the stretch of a bond to one of its atoms is too low, by up to about half where that atom is much the lighter.", "search": "The learned potential PET-MAD relaxed 112 starts, which were made by docking it at random sites. Another learned potential relaxed 144 more starts. DFT relaxed 4 of the proposed structures.", "known_errors": ["Against 9 binding energies of H, O and small molecules on Ru, Rh and Ir, derived from measurements, the mean absolute error was 0.33 eV (29% of the mean size) in rev-vdW-DF2, 0.49 (43%) in r²SCAN+rVV10, 0.33 (29%) in optB88-vdW and 0.29 (25%) in RPBE. In rev-vdW-DF2, all of them were too strong. RPBE's error is mostly that of NH₃ and two alkanes, which it binds too weakly or not at all. In rev-vdW-DF2, 7 differences between them of over 0.2 eV (0.61 on average) were 25% off, and 100% had the right sign. So rev-vdW-DF2 missed our pass mark (0.2 eV and 25%, with differences under 50% off and 85% right in sign). Trends between faces are barely tested. No measured case had a halogen, a precursor or a large ligand, or was on Mo or a compound.", "A random 75 early fragments were searched again, about three times as hard and from another seed. In rev-vdW-DF2 that found a state over 0.1 eV lower (3% of a mean formation energy) in 6 of them, by at most 0.8 eV. The larger ones among them had had about 50 to 65 starts on PET-MAD, where later ones have 112."], "first_starts_that_became_something_else_on_PET-MAD": {"Si(CH3)2* + I*": 112}, "formation_energy_eV": {"reaction": "2 CH4(g) + SiH4(g) + HI(g) → SiI(CH3)2* + 3.5 H2(g)", "rev-vdW-DF2": -0.44, "r²SCAN+rVV10": -0.43, "optB88-vdW": -0.48, "RPBE": 0.98, "range": "1.46 eV, 251% of their mean size (0.05 eV without RPBE)", "signs": "differ, but only by RPBE's"}, "in_rev-vdW-DF2": {"bonded": "I to 3 Mo", "bonds_to_the_slab_Å": {"I10–Mo(s)": [2.85, 2.88, 3.05]}, "own_bonds_Å": {"C1–Si5": 1.91, "Si5–C6": 1.93, "Si5–I10": 2.88}, "bader_charge_e": -0.43, "bader_charges_e": {"C1": -0.71, "Si5": 1.36, "C6": -0.7, "I10": -0.39}, "work_function_eV": {"clean": 4.84, "with_it": 4.6}, "d_band_centre_of_the_bonded_atoms_when_clean_eV": -0.21, "largest_move_of_a_slab_atom_Å": 0.08, "wavenumbers_cm-1": "36 40 57 66 84 96 106 134 159 174 181 296 568 599 652 674 733 858 1089 1199 1344 1364 1372 1394 2498 2813 2940 2942 2994 3013", "poses_and_their_eV_above_it_on_the_structures_mesh": [["I to 3 Mo", 0.0], ["I to 3 Mo", 0.03]], "structure_Å": "C1 0.00 0.00 3.89; H2 0.23 -1.00 4.31; H3 0.24 -0.04 2.81; H4 0.67 0.73 4.37; Si5 -1.85 0.34 4.21; C6 -2.59 -0.88 2.92; H7 -1.86 -0.86 2.04; H8 -3.62 -0.62 2.62; H9 -2.60 -1.92 3.29; I10 -2.17 2.56 2.40; Mo(s) -0.80 1.78 0.02; Mo(s) -1.79 4.41 0.00; Mo(s) -3.63 1.84 0.03"}, "doubts": ["Some of these results are doubtful; see the notes after them."], "notes_on_the_results": {"doubts": ["In DFT 2 of its 4 starts didn't stay whole, and the lowest of those became Si(CH3)2* + I*, so this minimum may be a high and short-lived one, whose energy is no guide to how strongly the face binds it."]}, "run_times": ["a search for a fragment's poses with the learned potential PET-MAD (74 atoms): 452 s on 16 vCPUs (Intel Xeon).", "relaxations with a learned potential, and not DFT (74 atoms): 22 s on one shared H100.", "rev-vdW-DF2 relaxation of a slab, 5 runs (64 to 74 atoms): 29 to 678 s each on 16 vCPUs (AMD EPYC, Intel Xeon).", "rev-vdW-DF2 single point on a slab, with a search for lower electronic states, 3 runs (64 to 74 atoms): 20 to 433 s each on 16 vCPUs (AMD EPYC).", "r²SCAN+rVV10 single point on a slab, with a search for lower electronic states, 2 runs (64 to 74 atoms): 163 to 166 s each on 16 vCPUs (AMD EPYC).", "optB88-vdW single point on a slab, with a search for lower electronic states, 2 runs (64 to 74 atoms): 41 to 94 s each on 16 vCPUs (AMD EPYC, Intel Xeon).", "RPBE single point on a slab, with a search for lower electronic states, 2 runs (64 to 74 atoms): 45 to 240 s each on 16 vCPUs (AMD EPYC, Intel Xeon).", "rev-vdW-DF2 force constants of an adsorbate by finite differences in the DFT code, 2 runs (74 atoms): 1,559 to 1,913 s each on 16 vCPUs (Intel Xeon)."]}